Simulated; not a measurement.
{"formula": "In2GeSe", "space_group": "I-42d", "property": "point defect", "of": {"defect": "F on Se's site"}, "method": {"name": "HSE06 supercell at one k-point, with the atoms held where r²SCAN+rVV10 left them after a search in PBEsol, and corrected for its size", "program": "VASP 6.6.1, with our DFT code for the band gap and the permittivities, and pydefect 0.10.1 for the correction", "known_error": "Twenty donors' levels were 0.13 eV from measured ones on average, but the eight deeper than 0.1 eV were 0.3 off and the worst 1.2."}, "notes": ["Charges from +1 to −1 were calculated, in a supercell of 48 atoms whose images lie 11.5 Å apart. There, at one mean-value k-point, away from Γ, VASP relaxed twelve defect structures with PBEsol, and then, with r²SCAN+rVV10, the best at each charge that the defect held. A relaxation stops, often at its first step in the second functional, once it is predicted to gain under 4 meV more in the first or 8 meV in the second, and that gain is counted. One that runs out of steps may have up to 50 meV left. The size correction (after Kumagai and Oba) uses a static permittivity of 15.5 to 17.1 by axis, from our DFT code's perturbation theory with r²SCAN. That functional gives this crystal a direct gap of only 0.24 eV, so the permittivity is a rough one, from a coarse k-mesh that avoids the points of high symmetry.", "Only the nearest neighbours are listed, so longer bonds may be left out."], "caution": "Some of these results are doubtful; see the notes after them.", "values": {"host_band_gap_eV": 0.49, "stable_charges": [1, 0], "further_charges_may_be_stable": true, "transition_levels": [{"charges": "+1/0", "above_valence_band_eV": null, "below_conduction_band_eV": null}]}, "structure": {"cell": {"a": 6.122, "c": 12.458}, "sites": [["In", "8d", 0.2283, 0.25, 0.125], ["Ge", "4a", 0, 0, 0], ["Se", "4b", 0, 0, 0.5]], "relaxed_in": "r²SCAN+rVV10", "starting_structure": "a calculated one from the Alexandria database"}, "ground_state": {"method": "r²SCAN+rVV10", "program": "our DFT code", "energy_above_hull_meV_per_atom": 15, "magnetic_order": "none"}, "notes_on_the_results": {"notes": ["VASP then ran HSE06 on four of the defect's structures and on the perfect cell, with the atoms held. Those are the states that were stable in r²SCAN or might become so, and the hybrid hasn't tested any other charge. The valence-band top is the perfect cell's highest level, moved by r²SCAN's step from its k-point to the true top, and the gap of 0.5 eV is HSE06's by our DFT code.", "As the Fermi level rises through the gap, the defect's charge goes from +1 to 0. (+1/0) isn't settled: at a charge of 0, not every starting structure settled in the search for a distortion that traps its electron. It isn't known whether the defect can turn negative.", "Counting from the valence-band top, the study from r²SCAN+rVV10's energies, in the same gap, has (+1/0) not settled.", "At a charge of +1, it has 3 In at 2.34 to 2.48 Å, where Se had 4 In at 2.74 Å (of which 1 In is now 3.73 Å away), and lies 0.6 Å off the site.", "These further numbers aren't settled. By HSE06's own states, at +1, 0 and −1, (+1/0) lies 0.55 eV inside the conduction band.", "The remaining notes are on the crystal's structure and ground state.", "In r²SCAN+rVV10, a gap as narrow as this crystal's is often half the real one, or less."]}, "run_times": {"this_property": ["Our DFT code, r²SCAN single point, 2 runs (8 atoms): 6 s (36 k-points) and 12 s (200 k-points) on 4 vCPUs (AMD EPYC).", "Our DFT code, r²SCAN single point with band energies, 4 runs (8 atoms): from 7 s (75 k-points, bands at 4 k-points) to 19 s (5×5×5 k-mesh, bands at 70 k-points) on 4 vCPUs, summing to 47 s.", "Our DFT code, HSE06 single point with band energies, 2 runs (8 atoms, 75 k-points): 56 s (bands at 1 k-point) and 68 s (bands at 3 k-points) on 16 vCPUs (AMD EPYC).", "Our DFT code, r²SCAN DFPT permittivity and Born charges with their ground state (8 atoms, 32 k-points): 7.5 min on 4 vCPUs (Intel Xeon 6975P-C).", "Our DFT code, r²SCAN DFPT Γ-point phonons with their ground state (8 atoms, 32 k-points): 12 min on 4 vCPUs (Intel Xeon 6975P-C).", "pydefect, finite-size charge corrections, 12 runs: 2 to 3 s each on 4 vCPUs, summing to 27 s.", "Its runs, timed or not, include those on the perfect crystal, and the semilocal search for the defect's structures."]}}